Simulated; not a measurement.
{"material": "amorphous Sc₀.₉Hf₀.₁O₁.₅₅ on InP", "family": "amorphous insulators on silicon, germanium and other cubic channels", "design": {"channel": "InP", "host": "Sc", "guest": "Hf", "share": 0.1, "nitrogen": 0}, "what": "one cell of amorphous Sc₀.₉Hf₀.₁O₁.₅₅", "formula": "Hf4Sc36O62", "method": "Quenched from the melt with the learned potential PET-MAD, which also gave the vibrations, and relaxed with its cell in r²SCAN (our DFT code). The gap with vibrations is from one snapshot, so its difference from the gap at rest is noisy. A gap is at Γ. It passes over one filled level for every 20 anions, and up to as many empty ones that are spread over fewer than ten atoms. Our DFT code is version 0.2.0, and VASP is version 6.6.1, in our patched build r10. PET-MAD gives forces in two ways, as the gradient of its energy and by a quicker direct prediction, which needn't agree with it. This cell was quenched with the gradient, and the glasses in the method's own check against measurements with the direct forces. The optical permittivity is from r²SCAN in VASP.", "check_against_measurements": {"summary": "This method failed its check, against internal photoemission from one group on 12 channels and photoemission from seven groups on silicon. Between channels, a change in the insulator's conduction edge over the channel's valence edge was 0.68 eV off (root mean square), where 0.5 was allowed and predicting no change gives 0.70. A change of insulator was 0.69 eV off for electrons, against 0.64, and 0.87 for holes, against 0.92. Without silica, both were about twice as far off as predicting no change. Against internal photoemission, the conduction edges of insulators other than silica lay 0.5 eV too low on silicon, on average, and 0.5 eV too high on germanium. Barriers for holes were 0.7 eV too high on average, and Al₂O₃'s and HfO₂'s on silicon 0.9 to 2.3 eV too high. Nine of the alloy channels weren't compared, SiGe among them. The channel's gap, which the barrier for electrons subtracts, is unchecked, as are the density, the permittivity and the bonds.", "properties": {}}, "caveats": ["By our own rule, a cell is partly crystallised if its cations' strongest Bragg peak is over half a perfect crystal's. Glassy ones have 0.15 to 0.4 of it, and some lie between.", "The hybrid's gaps of these glasses can miss those of real films by about 2 eV either way. Silica's is 9.9 eV against a measured 8.9 (Afanas'ev and Stesmans, 2000)."], "quench_ps": 13.8, "partly_crystallised": false, "density_g_cm3": 4.433, "optical_permittivity_zz": 4.282, "gap_ev": {"r2scan": 4.159, "hse06": 5.326, "dielectric_dependent_pbe0": 5.922, "dielectric_dependent_pbe0_with_vibrations": 5.534}, "cations": {"Hf": {"anions_around": 6.0, "median_bond_angstrom": 2.075}, "Sc": {"anions_around": 6.028, "median_bond_angstrom": 2.117}}, "largest_force_left_ev_angstrom": 0.019, "structure_from_learned_potential": {"lattice_angstrom": [[10.772, 0.0, 0.0], [0.0, 10.772, 0.0], [0.0, 0.0, 10.772]], "sites_fractional": [["Hf", 0.142, 0.5613, 0.9214], ["Sc", 0.308, 0.2918, 0.0043], ["O", 0.8845, 0.8529, 0.4359], ["Sc", 0.6199, 0.5604, 0.0103], ["Sc", 0.848, 0.0028, 0.5581], ["O", 0.4885, 0.6258, 0.4104], ["O", 0.0241, 0.716, 0.6178], ["Sc", 0.3405, 0.4907, 0.4692], ["O", 0.7606, 0.6236, 0.1535], ["O", 0.6666, 0.3705, 0.621], ["Hf", 0.8918, 0.6997, 0.0374], ["O", 0.5586, 0.2162, 0.8937], ["O", 0.2509, 0.1291, 0.3987], ["Sc", 0.7576, 0.494, 0.7422], ["Sc", 0.374, 0.0754, 0.5626], ["Sc", 0.9952, 0.8521, 0.7832], ["Sc", 0.3799, 0.8367, 0.805], ["Sc", 0.2902, 0.9565, 0.3206], ["O", 0.4907, 0.3615, 0.4109], ["O", 0.8962, 0.1598, 0.9636], ["Sc", 0.6885, 0.7985, 0.8193], ["O", 0.3776, 0.023, 0.7674], ["O", 0.0023, 0.5206, 0.3214], ["O", 0.1949, 0.3767, 0.5344], ["O", 0.2267, 0.4558, 0.0511], ["Sc", 0.1099, 0.4029, 0.1935], ["O", 0.4449, 0.4745, 0.6235], ["O", 0.9704, 0.0977, 0.4205], ["Hf", 0.826, 0.4738, 0.2636], ["O", 0.1117, 0.4919, 0.7574], ["Sc", 0.1023, 0.2007, 0.5073], ["Sc", 0.4249, 0.5728, 0.7863], ["O", 0.7489, 0.1025, 0.6918], ["Sc", 0.1909, 0.3205, 0.7303], ["Sc", 0.1129, 0.6774, 0.3064], ["O", 0.2942, 0.6532, 0.8952], ["O", 0.4205, 0.2092, 0.1365], ["O", 0.1961, 0.6157, 0.4726], ["O", 0.9346, 0.3168, 0.1998], ["Sc", 0.6338, 0.7166, 0.2832], ["Sc", 0.6196, 0.2298, 0.4888], ["O", 0.1692, 0.2105, 0.8921], ["O", 0.0524, 0.7232, 0.9314], ["O", 0.3698, 0.708, 0.6603], ["Sc", 0.0627, 0.1051, 0.0635], ["O", 0.7469, 0.3427, 0.3676], ["O", 0.7259, 0.4, 0.0918], ["O", 0.1454, 0.8448, 0.3918], ["O", 0.5316, 0.7178, 0.8954], ["O", 0.0094, 0.2794, 0.6495], ["Sc", 0.1796, 0.8387, 0.0496], ["O", 0.3569, 0.8988, 0.5011], ["Sc", 0.5833, 0.2677, 0.0698], ["Sc", 0.8795, 0.3467, 0.0066], ["O", 0.6803, 0.875, 0.1669], ["O", 0.4426, 0.9198, 0.2262], ["Sc", 0.5736, 0.0603, 0.7799], ["O", 0.1576, 0.9726, 0.1821], ["O", 0.1715, 0.2393, 0.141], ["Sc", 0.9965, 0.9311, 0.3042], ["O", 0.7774, 0.6284, 0.8936], ["O", 0.8473, 0.8568, 0.9418], ["O", 0.6622, 0.6513, 0.6256], ["O", 0.7296, 0.0888, 0.425], ["O", 0.2829, 0.4348, 0.2875], ["O", 0.2297, 0.6844, 0.1669], ["O", 0.0892, 0.9678, 0.9399], ["Sc", 0.3716, 0.2497, 0.3081], ["Sc", 0.5178, 0.333, 0.7449], ["Sc", 0.3664, 0.5518, 0.1572], ["Sc", 0.611, 0.502, 0.4953], ["O", 0.7479, 0.6017, 0.3913], ["O", 0.5889, 0.4814, 0.8374], ["O", 0.4786, 0.4357, 0.0627], ["O", 0.6236, 0.8464, 0.4173], ["O", 0.5099, 0.1787, 0.6363], ["O", 0.2221, 0.1517, 0.6415], ["O", 0.9938, 0.0251, 0.7017], ["O", 0.8226, 0.84, 0.6823], ["O", 0.5587, 0.8819, 0.7009], ["Sc", 0.6004, 0.9969, 0.3041], ["Sc", 0.507, 0.8499, 0.0615], ["Hf", 0.8363, 0.7084, 0.5468], ["Sc", 0.5118, 0.7767, 0.5477], ["O", 0.9856, 0.5107, 0.0446], ["O", 0.8461, 0.3622, 0.831], ["O", 0.344, 0.382, 0.8272], ["O", 0.1891, 0.8623, 0.7384], ["O", 0.8775, 0.5302, 0.5969], ["O", 0.4852, 0.1166, 0.3985], ["Sc", 0.8352, 0.1776, 0.2935], ["Sc", 0.8951, 0.1877, 0.7679], ["O", 0.3426, 0.887, 0.9839], ["O", 0.5153, 0.6707, 0.1396], ["Sc", 0.1899, 0.0439, 0.7949], ["Sc", 0.2069, 0.7806, 0.5687], ["Sc", 0.7711, 0.0016, 0.0514], ["Sc", 0.0591, 0.5168, 0.5786], ["O", 0.9893, 0.7718, 0.1858], ["O", 0.6222, 0.9545, 0.9333], ["O", 0.6839, 0.1345, 0.17], ["O", 0.9149, 0.042, 0.1776]]}, "structure_after_r2scan": {"lattice_angstrom": [[10.853, -0.231, -0.073], [-0.231, 10.949, 0.114], [-0.073, 0.114, 10.485]], "sites_fractional": [["Hf", 0.1281, 0.5636, 0.9119], ["Sc", 0.3077, 0.304, 0.0169], ["O", 0.8754, 0.848, 0.4253], ["Sc", 0.6179, 0.5611, 0.0139], ["Sc", 0.8352, 1.0, 0.5505], ["O", 0.4884, 0.6314, 0.4143], ["O", 0.022, 0.7468, 0.6276], ["Sc", 0.3358, 0.4935, 0.4659], ["O", 0.7592, 0.6278, 0.1522], ["O", 0.6668, 0.3763, 0.6179], ["Hf", 0.8925, 0.6998, 0.0308], ["O", 0.5766, 0.2159, 0.8942], ["O", 0.2441, 0.1132, 0.4159], ["Sc", 0.7585, 0.4984, 0.7426], ["Sc", 0.3751, 0.072, 0.5685], ["Sc", 0.0039, 0.8703, 0.7731], ["Sc", 0.3921, 0.8345, 0.7993], ["Sc", 0.2895, 0.9547, 0.3244], ["O", 0.4852, 0.3643, 0.4083], ["O", 0.9049, 0.167, 0.9583], ["Sc", 0.6897, 0.7969, 0.8156], ["O", 0.402, 0.0192, 0.7673], ["O", 0.0001, 0.5119, 0.3324], ["O", 0.2089, 0.358, 0.5257], ["O", 0.2007, 0.4491, 0.0443], ["Sc", 0.1092, 0.3979, 0.2049], ["O", 0.4446, 0.4755, 0.6256], ["O", 0.9627, 0.0895, 0.4144], ["Hf", 0.8231, 0.4743, 0.2636], ["O", 0.1303, 0.4884, 0.7453], ["Sc", 0.0958, 0.1584, 0.532], ["Sc", 0.4225, 0.5646, 0.7939], ["O", 0.7542, 0.1034, 0.6915], ["Sc", 0.2055, 0.3162, 0.7291], ["Sc", 0.1108, 0.6751, 0.3104], ["O", 0.2985, 0.631, 0.923], ["O", 0.4181, 0.2135, 0.142], ["O", 0.1861, 0.6061, 0.4825], ["O", 0.9315, 0.3184, 0.1957], ["Sc", 0.6386, 0.7196, 0.2851], ["Sc", 0.6145, 0.2374, 0.4777], ["O", 0.1799, 0.2047, 0.9087], ["O", 0.0538, 0.7285, 0.9221], ["O", 0.3647, 0.7019, 0.6677], ["Sc", 0.0668, 0.11, 0.0634], ["O", 0.7461, 0.337, 0.3603], ["O", 0.7214, 0.4044, 0.0902], ["O", 0.1434, 0.8391, 0.3947], ["O", 0.5279, 0.715, 0.8931], ["O", 0.0155, 0.2888, 0.6363], ["Sc", 0.1706, 0.8408, 0.053], ["O", 0.3599, 0.8949, 0.505], ["Sc", 0.5818, 0.2671, 0.0738], ["Sc", 0.8731, 0.3479, 0.0043], ["O", 0.6723, 0.879, 0.1686], ["O", 0.4358, 0.9215, 0.2212], ["Sc", 0.5872, 0.0633, 0.778], ["O", 0.1567, 0.9765, 0.1821], ["O", 0.1769, 0.2392, 0.1705], ["Sc", 0.9961, 0.928, 0.3018], ["O", 0.7735, 0.6317, 0.89], ["O", 0.8445, 0.8583, 0.944], ["O", 0.6696, 0.6516, 0.6293], ["O", 0.721, 0.0933, 0.4232], ["O", 0.2828, 0.4495, 0.2793], ["O", 0.2281, 0.6942, 0.1716], ["O", 0.0864, 0.9717, 0.9374], ["Sc", 0.3541, 0.2505, 0.3141], ["Sc", 0.5224, 0.3318, 0.7449], ["Sc", 0.3526, 0.5656, 0.1293], ["Sc", 0.6014, 0.5081, 0.4989], ["O", 0.7475, 0.5964, 0.393], ["O", 0.5898, 0.4813, 0.8389], ["O", 0.467, 0.4395, 0.058], ["O", 0.6211, 0.8509, 0.4159], ["O", 0.5151, 0.1811, 0.6333], ["O", 0.2332, 0.1455, 0.6662], ["O", 0.992, 0.0412, 0.6704], ["O", 0.8223, 0.8472, 0.6806], ["O", 0.5643, 0.8798, 0.6954], ["Sc", 0.5929, 0.0001, 0.3022], ["Sc", 0.5024, 0.8491, 0.0624], ["Hf", 0.8439, 0.7109, 0.5523], ["Sc", 0.5076, 0.7768, 0.5439], ["O", 0.9729, 0.5184, 0.0368], ["O", 0.8535, 0.3656, 0.8216], ["O", 0.3541, 0.3708, 0.8305], ["O", 0.2001, 0.8778, 0.7368], ["O", 0.8917, 0.5392, 0.6062], ["O", 0.4761, 0.1187, 0.3916], ["Sc", 0.836, 0.1745, 0.2895], ["Sc", 0.8993, 0.194, 0.762], ["O", 0.3334, 0.8914, 0.9735], ["O", 0.5137, 0.6722, 0.141], ["Sc", 0.2322, 0.0399, 0.8304], ["Sc", 0.2029, 0.7746, 0.5764], ["Sc", 0.7695, 0.9988, 0.0488], ["Sc", 0.0536, 0.4734, 0.5615], ["O", 0.9937, 0.7709, 0.183], ["O", 0.6198, 0.9498, 0.9316], ["O", 0.6851, 0.1333, 0.1628], ["O", 0.9144, 0.0406, 0.1732]]}, "run_times": ["r²SCAN and HSE06 on the channel's crystal in our DFT code (8 atoms): 28 s on 16 vCPUs (AMD EPYC).", "melt and quench of the insulator on the channel with PET-MAD, 10 runs (248 atoms): 587 to 1,002 s each on 16 vCPUs (AMD EPYC, Intel Xeon).", "r²SCAN relaxation of the stack in our DFT code, 10 runs (248 atoms): 270 to 643 s each on 16 vCPUs (AMD EPYC, Intel Xeon).", "melt, quench and vibrations of the glass with PET-MAD, on its energy's gradient, 6 runs (102 atoms): 3,216 to 3,422 s each on 4 vCPUs (AMD EPYC).", "r²SCAN relaxation of the glass in our DFT code, 6 runs (102 atoms): 99 to 364 s each on 16 vCPUs (AMD EPYC, Intel Xeon).", "levels of the glass in our DFT code, once with HSE06 and twice with dielectric-dependent PBE0, 6 runs (102 atoms): 212 to 529 s each on 16 vCPUs (AMD EPYC, Intel Xeon)."]}